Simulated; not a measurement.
{"formula": "Cu3(CO3)2(OH)2", "space_group": "P2_1/c", "property": "Bader charges", "method": {"name": "r²SCAN+U (U = 3 eV on Cu), with Bader's analysis of the density", "program": "our DFT code", "known_error": "In our tests on over 100 crystals, our DFT code's and VASP's mean charges of an element differed by 0.01 e in the median, and by about 0.3 e at most, in perchlorates, where our DFT code's match a calculation with all the electrons."}, "notes": ["Sites are numbered by element in the order of the structure's list, and are given only where an element's atoms differ by 0.05 e or more.", "A Bader charge is not an oxidation state: in a salt it's usually smaller, and in an alloy it also counts how the atoms share the space.", "Our own script averages the atoms' charges, and gives any maximum of the density on a bond between two like atoms of a non-metal or metalloid to those atoms.", "The remaining notes are on the crystal's structure and ground state.", "In our tests on ten oxides and oxychlorides of divalent Cu, the gap in r²SCAN with a U missed measured ones by 0.4 eV on average, and was from 1.0 too narrow to 0.4 too wide.", "r²SCAN+U can choose the wrong magnetic order, or give one to a crystal that really has none."], "caution": "The crystal's structure or ground state is in some doubt; see the notes after the results.", "structure": {"cell": {"a": 5, "b": 5.865, "c": 10.371, "beta": 92.38}, "sites": [["Cu", "2a", 0, 0, 0], ["Cu", "4e", 0.2522, 0.0016, 0.5833], ["H", "4e", 0.1817, 0.7003, 0.8711], ["C", "4e", 0.3303, 0.1975, 0.8181], ["O", "4e", 0.0725, 0.6883, 0.9464], ["O", "4e", 0.1053, 0.0952, 0.8311], ["O", "4e", 0.4326, 0.203, 0.7073], ["O", "4e", 0.4491, 0.2086, 0.4168]], "relaxed_in": "r²SCAN+U (U = 3 eV on Cu)", "starting_structure": "a measured one from the Crystallography Open Database"}, "values": {"mean_charges_e": {"Cu": 1.27, "H": 0.63, "C": 2.38, "O": -1.23}, "charges_of_unlike_sites_e": {"O1": -1.17, "O2": -1.24, "O3": -1.23, "O4": -1.26}, "mean_basin_volumes_Å3": {"Cu": 10.7, "H": 2.1, "C": 3.2, "O": 13.6}}, "ground_state": {"method": "r²SCAN+U", "program": "our DFT code", "energy_above_hull_meV_per_atom": 0, "magnetic_order": "antiferromagnetic", "kind_of_order_is_decided_in_this_method": false}, "notes_on_the_results": {"notes": ["The remaining notes are on the crystal's structure and ground state.", "The magnetic order is undecided, since the lowest states are too close to rank with confidence."]}, "run_times": {"this_property": ["Our DFT code, r²SCAN+U single point with Bader charges (30 atoms, 128 k-points, spin-polarised): 94 s on 16 vCPUs (AMD EPYC)."]}}